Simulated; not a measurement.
{"formula": "Cs4ZrTe4", "space_group": "P4_2/nmc", "property": "Bader charges", "method": {"name": "r²SCAN+rVV10, with Bader's analysis of the density", "program": "our DFT code", "known_error": "In our tests on over 100 crystals, our DFT code's and VASP's mean charges of an element differed by 0.01 e in the median, and by about 0.3 e at most, in perchlorates, where our DFT code's match a calculation with all the electrons."}, "notes": ["A Bader charge is not an oxidation state: in a salt it's usually smaller, and in an alloy it also counts how the atoms share the space.", "Our own script averages the atoms' charges, and gives any maximum of the density on a bond between two like atoms of a non-metal or metalloid to those atoms.", "The values leave out spin–orbit coupling.", "The remaining notes are on the crystal's structure and ground state.", "The gap in r²SCAN+rVV10 is typically 20 to 30% too narrow, by our tests.", "With spin–orbit coupling a gap in r²SCAN+rVV10 is usually too narrow, so it needn't be nearer the real one than the gap without."], "values": {"mean_charges_e": {"Cs": 0.77, "Zr": 1.7, "Te": -1.2}, "mean_basin_volumes_Å3": {"Cs": 43.6, "Zr": 17.2, "Te": 62.6}}, "structure": {"origin_choice": 2, "cell": {"a": 10.675, "c": 8.029}, "sites": [["Cs", "8g", 0.25, 0.0292, 0.5884], ["Zr", "2a", 0.75, 0.25, 0.75], ["Te", "8g", 0.25, 0.5364, 0.0599]], "relaxed_in": "r²SCAN+rVV10", "starting_structure": "a calculated one from the Alexandria database"}, "ground_state": {"method": "r²SCAN+rVV10", "program": "our DFT code", "energy_above_hull_meV_per_atom": 0, "magnetic_order": "none"}, "notes_on_the_results": {"notes": ["The basins leave out 3% of the cell, where the density is under 0.001 electrons per bohr³."]}, "run_times": {"this_property": ["Our DFT code, r²SCAN+rVV10 single point with Bader charges (18 atoms, 54 k-points): 20 s on 16 vCPUs (Intel Xeon)."]}}